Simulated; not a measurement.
{"material": "amorphous Co₅₅Fe₂₄B₂₁", "nominal_atomic_percent": {"B": 21.0, "Co": 55.0, "Fe": 24.0}, "how_its_cells_were_made": "The learned potential PET-OMat-S 1.0 cooled 4 melts of about 100 atoms (starting temperature 2600 to 2800 K) at 72 to 78 K/ps, with its pressure corrected to DFT's, to 45% of their starting temperature, and then to 300 K in a few ps. VASP, in r²SCAN at one k-point, with collinear spin from a ferromagnetic start, then relaxed each glass's atoms and volume at 0 K. So fast a quench leaves more disorder than a real glass has, and the composition may really crystallise or unmix.", "cell": "Number 3 of 4. One cell's values scatter about the glass's.", "atoms_in_the_cell": {"B": 21, "Co": 55, "Fe": 24}, "structure": {"method": "A learned potential's quench, relaxed in r²SCAN by VASP.", "cubic_cell_side_angstrom": 9.978, "positions_angstrom": {"B": [[7.7, 9.16, 6.49], [6.57, 1.62, 4.93], [5.2, 7.97, 4.76], [3.79, 2.75, 3.57], [6.84, 6.43, 7.37], [1.46, 4.89, 4.66], [5.35, 7.98, 0.74], [5.95, 4.76, 2.12], [0.22, 2.58, 1.63], [8.9, 1.36, 8.45], [5.34, 4.37, 5.37], [9.76, 2.54, 5.71], [0.78, 1.1, 5.3], [1.94, 7.72, 3.22], [2.36, 6.66, 8.26], [2.39, 1.26, 6.1], [2.73, 5.44, 0.97], [8.83, 6.21, 4.6], [4.96, 2.54, 7.73], [9.73, 7.99, 0.88], [7.76, 8.87, 3.23]], "Co": [[3.33, 0.33, 7.53], [8.65, 3.23, 7.33], [6.69, 7.13, 9.31], [8.97, 7.73, 9.0], [0.0, 1.89, 3.63], [2.77, 2.63, 8.02], [7.75, 8.66, 1.06], [3.82, 9.4, 0.95], [0.68, 4.45, 0.86], [9.28, 7.42, 2.93], [5.28, 5.86, 3.72], [3.36, 7.87, 7.04], [2.78, 4.93, 9.03], [3.32, 9.3, 3.15], [0.83, 4.15, 8.03], [7.6, 5.26, 3.26], [1.58, 8.48, 1.42], [0.98, 6.54, 9.85], [2.49, 3.03, 0.51], [6.6, 6.81, 1.89], [1.74, 3.2, 5.76], [1.52, 0.98, 1.8], [6.04, 8.18, 6.85], [8.67, 5.53, 8.27], [4.68, 3.62, 9.57], [5.05, 1.07, 3.61], [9.92, 9.85, 9.78], [9.83, 4.72, 3.45], [8.16, 3.08, 4.62], [8.36, 3.32, 2.14], [0.56, 2.19, 9.54], [4.16, 2.21, 5.66], [4.17, 4.22, 7.02], [6.38, 2.99, 6.34], [4.86, 5.82, 0.57], [2.5, 1.33, 4.1], [8.46, 7.23, 6.43], [9.49, 9.31, 7.39], [4.11, 9.57, 5.39], [3.24, 7.34, 9.92], [9.02, 9.17, 4.88], [6.06, 0.3, 0.92], [1.85, 3.33, 2.92], [7.13, 7.34, 4.43], [6.92, 4.79, 0.35], [2.33, 5.59, 6.48], [0.68, 1.44, 7.31], [8.14, 1.14, 6.35], [6.57, 9.61, 4.89], [0.6, 6.94, 7.35], [3.23, 7.23, 4.68], [9.81, 4.92, 5.96], [3.89, 1.76, 1.73], [4.01, 4.24, 2.12], [2.36, 0.68, 9.65]], "Fe": [[1.08, 9.41, 3.86], [4.64, 1.29, 9.36], [6.84, 2.14, 8.73], [3.8, 7.06, 2.27], [5.66, 8.8, 2.79], [6.47, 4.53, 8.09], [5.06, 6.26, 5.99], [1.66, 8.68, 8.64], [6.15, 2.67, 1.32], [7.4, 9.68, 8.69], [3.47, 4.59, 4.51], [4.67, 6.26, 8.26], [1.55, 9.2, 6.15], [4.85, 8.86, 8.81], [9.47, 9.8, 2.24], [5.88, 3.35, 3.73], [8.83, 5.99, 1.05], [8.27, 1.3, 0.65], [7.51, 1.05, 3.05], [7.35, 5.11, 5.75], [0.77, 6.98, 4.88], [8.7, 3.52, 9.73], [1.79, 5.8, 2.74], [5.74, 0.65, 6.95]]}}, "density": {"method": "The volume that VASP's r²SCAN gave after the learned potential's quench.", "known_error": "Against 31 measured amorphous metals it was 3% high on average, and its root-mean-square error in a change was 9%.", "g_per_cm3": 8.04}}